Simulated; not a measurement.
{"formula": "TiAg4Zn5", "space_group": "P4/mmm", "property": "optical response and colour of a metal", "method": {"name": "r²SCAN", "program": "dft", "known_error": "In our tests on 21 metals, its reflectance near 633 nm missed the measured one by 4 percentage points in the median, but by 19 to 28 in copper, TiN and AuAl₂, and in an earlier test by 38 in VN."}, "notes": ["The spectrum is that of independent particles, without local fields or spin–orbit coupling. The free electrons' damping isn't calculated, but taken as 0.1 eV. The transitions between bands are smeared by 0.1 eV, and their lifetimes, which would smooth peaks and dips, are left out.", "A reflectance is a flat surface's at normal incidence, and the colour is that of its mirror reflection in daylight. They and ε are means over polarisations. The film is free-standing and has that mean ε, and the sunlight is AM1.5G. The sphere is far smaller than the wavelength, and a value for a range is a mean over photon energy. The dip is the lowest clear local minimum from 390 to 750 nm, and its place is only rough.", "r²SCAN puts the filled d bands of Ag too high, so any transitions from them begin too low, in a true metal by some tenths of an eV. These are the figures of the magnetic order that is given, and can change much with that order. The plasma energy and colour can be far off if the moments are false.", "The lowest plasmon is taken as the first energy at which ε₁ rises through zero with an ε₂ under 2, or under 5 if that zero is sharp. The strongest peak of energy loss can lie far higher. Over 8 eV ε₁ often grazes zero, so the plasmon can be many eV wide, and another zero could have counted. Its energy hasn't been tested against measurement.", "The remaining notes are on the crystal's structure and ground state.", "r²SCAN can give a metal moments that are too large, or that the real one lacks, and can choose the wrong order."], "caution": "The crystal's structure or ground state is in some doubt; see the notes after the results.", "values": {"unscreened_plasma_energy_of_free_electrons_eV": 6.39, "least_unscreened_plasma_energy_over_polarisations_eV": 5.73, "polarisation_of_plasmon_and_onset": "across c", "lowest_plasmon_eV": 11.3, "interband_onset_eV": null, "reflectance_percent": {"450 nm": 60, "550 nm": 65, "633 nm": 64, "650 nm": 64}, "permittivity_at_633_nm": {"ε1": -9.1, "ε2": 17}, "dip_in_reflectance": {"wavelength_nm": 400, "reflectance_percent": 54}, "interband_ε2": {"0.5 eV": 93, "0.75 eV": 48, "1 eV": 37, "1.25 eV": 22, "1.5 eV": 16, "2 eV": 17, "3 eV": 9.3, "5 eV": 4.9}, "plasmonic_quality_−ε1/ε2_at_633_nm": 0.53, "colour_CIELAB": {"L*": 85, "a*": -3, "b*": 4, "C*": 5}, "sunlight_absorbed_by_an_opaque_piece_percent": 27, "daylight_through_a_10_nm_film_percent": 24, "width_of_hyperbolic_range_eV": 0.0, "absorption_of_a_small_sphere_in_water_um2_per_um3": {"400 to 700 nm": 19, "700 to 1350 nm": 3.6}, "mean_interband_ε2_from_800_to_2500_nm": 38}, "structure": {"cell": {"a": 2.898, "c": 18.485}, "sites": [["Ti", "1a", 0, 0, 0], ["Ag", "2g", 0, 0, 0.201], ["Ag", "2g", 0, 0, 0.4003], ["Zn", "1d", 0.5, 0.5, 0.5], ["Zn", "2h", 0.5, 0.5, 0.1013], ["Zn", "2h", 0.5, 0.5, 0.3003]], "relaxed_in": "r²SCAN", "starting_structure": "a calculated one from the Alexandria database"}, "ground_state": {"method": "r²SCAN", "program": "dft", "energy_above_hull_meV_per_atom": 40, "magnetic_order": "ferromagnetic", "kind_of_order_is_decided_in_this_method": false}, "notes_on_the_results": {"notes": ["The free electrons' plasma energy is 6.39 eV (6.7 across c and 5.7 along c). The plasmon is given for light polarised across c, where the crystal conducts best. With the transitions between bands, the lowest plasmon lies at 11.30 eV, where that polarisation's ε₁ rises through zero and ε₂, with the free electrons' part, is 1.4.", "For light polarised across c, the ε₂ of the transitions between bands is already over 1 at 0.3 eV, the lowest energy that is looked at, so no onset is given. A clear window, in which it stays under 1 just above the plasmon, is looked for only where the plasmon lies under 5 eV.", "The absorption of a small sphere of it in water has no strong, clear peak between 0.5 and 5 eV, but rises to 110 μm² per μm³ by 5 eV. The sphere's plasmon needs ε₁ near −3.5 and a small ε₂.", "The remaining notes are on the crystal's structure and ground state.", "The magnetic order is undecided, since the lowest states are too close to rank with confidence."]}, "run_times": {"this_property": ["r²SCAN single point with independent-particle optics (10 atoms, 1,152 k-points, 130 bands, k·p interpolation between the k-points, spin-polarised): 2.5 min on 16 vCPUs (AMD EPYC)."]}}